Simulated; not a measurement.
{"material": "In(101) on GaN(10−10) (wurtzite structure)", "family": "metal films on covalent crystals", "design": {"metal": "In(101)", "substrate": "GaN(10-10)"}, "interface": "In(101) on GaN(10−10) (wurtzite structure)", "metal_structure": "body-centred tetragonal", "model": "A clean film on a clean face, at 0 K. It is strained to a common cell with at least six of its atoms to a layer, and never to a smaller one or a multiple of that, even where the two lattices match, so it usually meets the face at many different sites. The work of adhesion is the work to part them, or twice the metal's surface energy if that is less. The contact angle follows from it by the Young–Dupré equation.", "method": "r²SCAN+rVV10 with PAW at 450 eV, in the DFT code. The learned potential PET-MAD searched for the face's reconstruction and the film's placing, and DFT relaxed the lowest that it found, with the ceramic's lower half held and the film's outer layers rigid. There is no dipole correction. Each material's crystal and surface energy, and an insulator's band edges, were calculated once beforehand, and aren't among this design's timed runs.", "check_against_measurements": {"summary": "This method failed its check. The work of adhesion was compared with published wetting, mostly read at second hand. Nearly all is of liquid drops, whose works were divided by 0.78, the median ratio of the liquids' measured tensions to the calculated surface energies. On 27 pairs, changes were 0.65 J/m² off, where 0.45 was allowed and predicting none gives 0.61, and the values were 0.7 J/m² too high on average, perhaps because the measured faces were oxidised. Changes of metal on one crystal were 0.44 off, against 0.70, and changes of crystal 0.92, against 0.36. The angle was not scored, and the height and the barrier are unchecked. Only six of the listed crystals were compared, and no film of Sb, Bi or a compound.", "properties": {}}, "caution": "Some of these results are doubtful; see the notes after them.", "work_of_adhesion_J_per_m2": 1.03, "work_to_part_J_per_m2": 1.25, "work_to_part_before_sides_relax_J_per_m2": 1.91, "work_to_part_by_PET_MAD_J_per_m2": 1.08, "given_back_as_sides_relax_J_per_m2": {"film": 0.19, "ceramic": 0.46}, "contact_angle_degrees": 0, "metal_surface_energy_J_per_m2": 0.52, "ceramic_surface_energy_mean_of_both_faces_J_per_m2": 2.07, "first_layer_above_highest_ceramic_atom_angstrom": 2.29, "first_layer_to_nearest_ceramic_atom": {"In–Ga": {"least_angstrom": 2.8, "mean_angstrom": 3.13, "film_atoms": 12, "film_atoms_near_the_least": 5, "near_means_within_angstrom": 0.35}, "In–N": {"least_angstrom": 2.25, "mean_angstrom": 2.82, "film_atoms": 12, "film_atoms_near_the_least": 7, "near_means_within_angstrom": 0.35}}, "in_the_top_angstrom_of_a_cell_of_the_bare_face": "2 N and 2 Ga", "area_angstrom2": 115.0, "film_principal_strains": [0.0346, -0.0248], "angle_as_laid_between_film_shortest_in_plane_bond_and_face_shortest_repeat_degrees": 33.1, "k_mesh": [4, 2, 1], "electron_barrier_with_HSE06_edges_eV": 1.11, "ceramic_HSE06_gap_on_its_mesh_eV": 3.25, "barrier_range_over_the_middle_atoms_eV": 0.42, "barrier_definition": "The bulk's HSE06 conduction edge, lined up on the electrostatic potential at the slab's middle atoms, less the slab's r²SCAN+rVV10 Fermi level. The range is the span of those atoms' line-ups. That span is between single sites of a thin, relaxed slab, and isn't the mean's error. In 173 test designs the innermost atoms alone moved the mean by at most about 0.25 eV.", "bulk_HSE06_and_r2SCAN_edges_seconds_on_16_CPUs": 12, "structure_relaxed_by_PET_MAD": {"cell_angstrom": [[3.176, 5.173, 0.0], [-15.881, 10.345, 0.0], [0.0, 0.0, 28.06]], "elements": ["Ga", "Ga", "Ga", "Ga", "Ga", "Ga", "Ga", "N", "N", "N", "N", "N", "N", "N", "Ga", "Ga", "Ga", "Ga", "Ga", "Ga", "Ga", "N", "N", "N", "N", "N", "N", "N", "Ga", "Ga", "Ga", "Ga", "Ga", "Ga", "Ga", "N", "N", "N", "N", "N", "N", "N", "Ga", "Ga", "Ga", "Ga", "Ga", "Ga", "Ga", "N", "N", "N", "N", "N", "N", "N", "Ga", "Ga", "Ga", "Ga", "Ga", "Ga", "Ga", "N", "N", "N", "N", "N", "N", "N", "Ga", "Ga", "Ga", "Ga", "Ga", "Ga", "Ga", "N", "N", "N", "N", "N", "N", "N", "In", "In", "In", "In", "In", "In", "In", "In", "In", "In", "In", "In", "In", "In", "In", "In", "In", "In", "In", "In", "In", "In", "In", "In", "In", "In", "In", "In", "In", "In", "In", "In", "In", "In", "In", "In", "In", "In", "In", "In", "In", "In", "In", "In", "In", "In", "In", "In"], "positions_angstrom": [[-12.706, 10.504, 5.717], [-9.53, 10.504, 5.717], [-6.354, 5.331, 5.717], [-6.354, 10.504, 5.717], [-3.177, 5.331, 5.717], [-0.001, 0.158, 5.717], [-0.001, 5.331, 5.717], [-12.707, 12.298, 5.5], [-9.53, 12.298, 5.5], [-6.354, 7.125, 5.5], [-9.53, 7.125, 5.5], [-3.178, 7.125, 5.5], [-0.002, 1.953, 5.5], [-0.002, 7.125, 5.5], [-11.118, 12.916, 6.298], [-11.118, 7.743, 6.298], [-4.766, 7.743, 6.298], [-7.942, 7.743, 6.298], [-1.59, 7.743, 6.298], [-14.295, 12.916, 6.298], [-1.59, 2.57, 6.298], [-14.294, 9.685, 6.34], [-11.118, 9.685, 6.34], [-4.765, 9.685, 6.34], [-7.942, 9.685, 6.34], [-4.765, 4.512, 6.34], [1.587, 4.512, 6.34], [-1.589, 4.512, 6.34], [-11.117, 10.354, 8.232], [-7.941, 10.354, 8.232], [-4.764, 5.181, 8.232], [-7.941, 5.181, 8.232], [-1.588, 5.181, 8.232], [-14.293, 10.354, 8.232], [1.588, 5.181, 8.232], [-11.117, 12.303, 8.232], [-7.941, 12.303, 8.232], [-4.764, 7.13, 8.232], [-7.941, 7.13, 8.232], [-1.588, 7.13, 8.232], [-14.293, 12.303, 8.232], [-1.588, 1.957, 8.232], [-12.706, 12.93, 9.113], [-9.529, 12.925, 9.131], [-6.352, 7.757, 9.109], [-9.528, 7.754, 9.116], [-3.176, 7.751, 9.129], [-0.002, 2.584, 9.111], [-3.177, 2.586, 9.11], [-12.704, 14.88, 9.121], [-12.707, 9.703, 9.114], [-6.353, 9.708, 9.123], [-9.53, 9.709, 9.118], [-6.355, 4.529, 9.118], [-0.0, 4.532, 9.119], [-3.177, 4.538, 9.121], [-12.71, 10.342, 10.957], [-9.538, 10.345, 10.968], [-6.361, 5.167, 10.966], [-6.356, 10.332, 10.98], [-3.179, 5.174, 10.972], [-12.705, 15.516, 10.971], [-0.007, 5.171, 10.972], [-12.721, 12.29, 10.988], [-9.536, 12.292, 11.044], [-6.362, 7.112, 10.972], [-9.529, 7.104, 10.992], [-3.174, 7.121, 11.034], [-0.008, 1.94, 10.992], [-0.001, 7.112, 10.974], [-11.147, 12.954, 11.901], [-11.099, 7.778, 11.894], [-4.789, 7.768, 11.894], [-7.94, 7.77, 11.863], [-1.57, 7.787, 11.896], [1.574, 2.616, 11.864], [-1.599, 2.604, 11.864], [-14.29, 9.708, 11.846], [-11.13, 9.699, 11.828], [-4.764, 9.7, 11.864], [-7.957, 9.684, 11.833], [-4.776, 4.538, 11.843], [1.588, 4.532, 11.845], [-1.592, 4.518, 11.842], [-8.087, 10.215, 14.0], [-4.769, 10.281, 14.029], [-11.089, 10.246, 14.002], [-6.68, 12.693, 14.628], [-12.341, 12.866, 14.628], [-10.985, 15.492, 13.995], [-14.285, 15.43, 14.02], [-12.641, 17.96, 14.602], [-17.577, 15.372, 14.022], [-16.169, 17.892, 14.461], [-6.273, 7.678, 14.477], [-17.398, 20.743, 13.977], [-5.99, 7.509, 17.353], [-3.162, 9.275, 16.603], [-8.533, 9.394, 17.112], [-5.717, 11.043, 17.241], [-11.151, 11.094, 17.169], [-8.426, 12.938, 17.194], [-13.935, 12.735, 17.265], [-11.006, 14.602, 17.078], [-16.647, 14.452, 17.199], [-13.751, 16.162, 17.2], [-19.252, 16.226, 17.081], [-16.422, 17.966, 17.334], [-5.119, 9.114, 19.86], [-2.207, 10.839, 19.86], [-7.766, 10.839, 19.86], [-4.854, 12.563, 19.86], [-10.413, 12.563, 19.86], [-7.501, 14.287, 19.86], [-13.059, 14.287, 19.86], [-10.148, 16.011, 19.86], [-15.706, 16.011, 19.86], [-12.795, 17.736, 19.86], [-18.353, 17.736, 19.86], [-15.442, 19.46, 19.86], [-7.074, 8.947, 22.56], [-4.163, 10.671, 22.56], [-9.721, 10.671, 22.56], [-6.81, 12.395, 22.56], [-12.368, 12.395, 22.56], [-9.457, 14.12, 22.56], [-15.015, 14.12, 22.56], [-12.104, 15.844, 22.56], [-17.662, 15.844, 22.56], [-14.75, 17.568, 22.56], [-4.428, 7.223, 22.56], [-17.397, 19.292, 22.56]]}, "structure_relaxed_by_DFT": {"cell_angstrom": [[3.176, 5.173, 0.0], [-15.881, 10.345, 0.0], [0.0, 0.0, 28.06]], "elements": ["Ga", "Ga", "Ga", "Ga", "Ga", "Ga", "Ga", "N", "N", "N", "N", "N", "N", "N", "Ga", "Ga", "Ga", "Ga", "Ga", "Ga", "Ga", "N", "N", "N", "N", "N", "N", "N", "Ga", "Ga", "Ga", "Ga", "Ga", "Ga", "Ga", "N", "N", "N", "N", "N", "N", "N", "Ga", "Ga", "Ga", "Ga", "Ga", "Ga", "Ga", "N", "N", "N", "N", "N", "N", "N", "Ga", "Ga", "Ga", "Ga", "Ga", "Ga", "Ga", "N", "N", "N", "N", "N", "N", "N", "Ga", "Ga", "Ga", "Ga", "Ga", "Ga", "Ga", "N", "N", "N", "N", "N", "N", "N", "In", "In", "In", "In", "In", "In", "In", "In", "In", "In", "In", "In", "In", "In", "In", "In", "In", "In", "In", "In", "In", "In", "In", "In", "In", "In", "In", "In", "In", "In", "In", "In", "In", "In", "In", "In", "In", "In", "In", "In", "In", "In", "In", "In", "In", "In", "In", "In"], "positions_angstrom": [[-12.706, 10.504, 5.717], [-9.53, 10.504, 5.717], [-6.354, 5.331, 5.717], [-6.354, 10.504, 5.717], [-3.177, 5.331, 5.717], [-0.001, 0.158, 5.717], [-0.001, 5.331, 5.717], [-12.707, 12.298, 5.5], [-9.53, 12.298, 5.5], [-6.354, 7.125, 5.5], [-9.53, 7.125, 5.5], [-3.178, 7.125, 5.5], [-0.002, 1.953, 5.5], [-0.002, 7.125, 5.5], [-11.118, 12.916, 6.298], [-11.118, 7.743, 6.298], [-4.766, 7.743, 6.298], [-7.942, 7.743, 6.298], [-1.59, 7.743, 6.298], [-14.295, 12.916, 6.298], [-1.59, 2.57, 6.298], [-14.294, 9.685, 6.34], [-11.118, 9.685, 6.34], [-4.765, 9.685, 6.34], [-7.942, 9.685, 6.34], [-4.765, 4.512, 6.34], [1.587, 4.512, 6.34], [-1.589, 4.512, 6.34], [-11.117, 10.354, 8.232], [-7.941, 10.354, 8.232], [-4.764, 5.181, 8.232], [-7.941, 5.181, 8.232], [-1.588, 5.181, 8.232], [-14.293, 10.354, 8.232], [1.588, 5.181, 8.232], [-11.117, 12.303, 8.232], [-7.941, 12.303, 8.232], [-4.764, 7.13, 8.232], [-7.941, 7.13, 8.232], [-1.588, 7.13, 8.232], [-14.293, 12.303, 8.232], [-1.588, 1.957, 8.232], [-12.705, 12.927, 9.127], [-9.529, 12.922, 9.144], [-6.351, 7.756, 9.116], [-9.527, 7.75, 9.126], [-3.176, 7.748, 9.14], [-0.002, 2.579, 9.121], [-3.176, 2.581, 9.12], [-12.705, 14.878, 9.107], [-12.705, 9.7, 9.1], [-6.353, 9.707, 9.108], [-9.53, 9.706, 9.105], [-6.355, 4.525, 9.098], [0.001, 4.529, 9.107], [-3.176, 4.534, 9.104], [-12.708, 10.34, 10.954], [-9.533, 10.342, 10.967], [-6.358, 5.164, 10.955], [-6.354, 10.324, 10.98], [-3.178, 5.167, 10.967], [-12.698, 15.508, 10.973], [-0.005, 5.164, 10.975], [-12.713, 12.288, 10.987], [-9.527, 12.289, 11.036], [-6.347, 7.108, 10.957], [-9.523, 7.097, 10.989], [-3.17, 7.115, 11.021], [-0.004, 1.934, 10.982], [-0.001, 7.104, 10.964], [-11.136, 12.943, 11.939], [-11.093, 7.784, 11.9], [-4.774, 7.758, 11.918], [-7.925, 7.757, 11.867], [-1.571, 7.78, 11.912], [1.578, 2.61, 11.877], [-1.6, 2.591, 11.875], [-14.283, 9.698, 11.83], [-11.125, 9.701, 11.814], [-4.758, 9.695, 11.842], [-7.954, 9.673, 11.816], [-4.776, 4.531, 11.811], [1.593, 4.531, 11.84], [-1.593, 4.507, 11.822], [-8.1, 10.127, 14.012], [-4.76, 10.299, 14.015], [-11.092, 10.273, 14.003], [-6.8, 12.684, 14.66], [-12.268, 12.921, 14.649], [-10.94, 15.52, 13.982], [-14.28, 15.416, 14.03], [-12.61, 17.948, 14.589], [-17.601, 15.297, 14.033], [-16.221, 17.846, 14.416], [-6.224, 7.671, 14.435], [-17.415, 20.7, 13.965], [-6.062, 7.533, 17.295], [-3.157, 9.228, 16.58], [-8.566, 9.384, 17.095], [-5.682, 10.982, 17.165], [-11.182, 11.044, 17.114], [-8.463, 12.842, 17.181], [-13.993, 12.734, 17.183], [-10.986, 14.584, 17.101], [-16.733, 14.447, 17.119], [-13.778, 16.093, 17.142], [-19.358, 16.208, 17.076], [-16.453, 17.9, 17.274], [-5.092, 9.135, 19.724], [-2.181, 10.86, 19.724], [-7.739, 10.86, 19.724], [-4.828, 12.584, 19.724], [-10.386, 12.584, 19.724], [-7.475, 14.308, 19.724], [-13.033, 14.308, 19.724], [-10.122, 16.032, 19.724], [-15.68, 16.032, 19.724], [-12.768, 17.757, 19.724], [-18.327, 17.757, 19.724], [-15.415, 19.481, 19.724], [-7.048, 8.968, 22.423], [-4.137, 10.692, 22.423], [-9.695, 10.692, 22.423], [-6.784, 12.416, 22.423], [-12.342, 12.416, 22.423], [-9.43, 14.141, 22.423], [-14.989, 14.141, 22.423], [-12.077, 15.865, 22.423], [-17.636, 15.865, 22.423], [-14.724, 17.589, 22.423], [-4.401, 7.244, 22.423], [-17.371, 19.313, 22.423]]}, "work_of_adhesion_is_capped": "The calculated work to part is larger than the metal's own work of cohesion, so the work of adhesion is the latter. The work to part is the interface's, and a margin of under about 0.1 J/m² doesn't settle which would break first.", "notes_on_the_results": {"warnings": ["The first layer's atoms have moved sideways against one another by 1.1 Å in rms, so that layer has turned or rearranged under the rest of the film, and the results are for that structure. In PET-MAD this placing takes 1.08 J/m² to part, against a median of 1.07 for all 16.", "Relaxed from where they part, the two sides would give 1.35 J/m². The work to part is less, since a side lies lower when it's relaxed as it was first made."]}, "run_times": ["search of a film's placings with PET-MAD (132 atoms): 155 s on 16 vCPUs (AMD EPYC).", "r²SCAN+rVV10 relaxation of a slab, 5 runs (48 to 132 atoms): 117 to 775 s each on 16 vCPUs (Intel Xeon).", "r²SCAN+rVV10 levels of a slab (132 atoms): 87 s on 16 vCPUs (AMD EPYC)."]}